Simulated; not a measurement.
{"formula": "C9H7NO4Zn", "space_group": "C2/c", "property": "orbital make-up of the electronic states", "method": {"name": "r²SCAN+rVV10, with Löwdin's projections of the states", "program": "our DFT code", "known_error": "In our tests on 61 crystals, our DFT code and VASP agreed within 0.05 eV on a centre and 1 point on a share nine times in ten, but another choice of orbitals often changes a share by 10 to 60% of itself, and typically moves a centre by 0.1 eV, or by 0.3 for an early metal's d and 0.7 for a metal's p."}, "notes": ["Our DFT code projects the states on free atoms' orbitals, made orthogonal by Löwdin's method, and our own script averages over energy, so counts and shares are approximate.", "A shell's centre is the mean energy of the middle 80% of its filled states, over all its element's atoms, and its marks are the means around their 10% and 90% points. Its count includes its share of the bonds, so a formally empty shell has one too.", "What a shell has below the lowest energy that is counted, as in the 2s bands of N, O and F, is left out, so its count can be short.", "In our tests against measurement (in arXiv:1505.05245 and arXiv:2007.11150), r²SCAN put the d states of Zn and Cd 1.6 to 3.2 eV too high.", "Energies are from the valence-band top, and states are counted down to −12 eV, or −17 for Zn 3d. A shell may have gaps between its marks, so its centre is a mean and needn't be a level. Weight in a distant band can pull a mark far out, and the centre too.", "The shares of the highest filled and the lowest empty state are means over any states that are degenerate with them. Those within 0.3 eV can differ, since a flatter band nearby can outweigh that state.", "The rest of the states lies in shells that aren't named, such as most elements' outer s, or in no orbital, as between the atoms. Most metals' empty p shells aren't projected on, so their neighbours' counts and shares take in part of that weight.", "The remaining notes are on the crystal's structure and ground state.", "The gap in r²SCAN+rVV10 is typically 20 to 30% too narrow, by our tests."], "structure": {"cell": {"a": 8.498, "b": 13.953, "c": 7.169, "beta": 112.53}, "sites": [["N", "4e", 0, 0.2316, 0.25], ["H", "4e", 0, 0.5061, 0.25], ["H", "8f", 0.1311, 0.2361, 0.8008], ["H", "8f", 0.1512, 0.3185, 0.6243], ["H", "8f", 0.2265, 0.165, 0.118], ["Zn", "4e", 0, 0.0846, 0.25], ["C", "4e", 0, 0.4284, 0.25], ["C", "8f", 0.1385, 0.2787, 0.2503], ["C", "8f", 0.1448, 0.3789, 0.2606], ["C", "8f", 0.1943, 0.0663, 0.7025], ["C", "8f", 0.2208, 0.2805, 0.7653], ["O", "8f", 0.0584, 0.097, 0.5719], ["O", "8f", 0.2093, 0.01, 0.304]], "relaxed_in": "r²SCAN+rVV10", "starting_structure": "a measured one from the Crystallography Open Database"}, "values": {"filled_shells": {"N 2p": {"electrons_per_atom": 3.7, "centre_eV": -4.44, "lower_mark_eV": -9.7, "upper_mark_eV": -1.2}, "H 1s": {"electrons_per_atom": 0.7, "centre_eV": -4.82, "lower_mark_eV": -9.3, "upper_mark_eV": -2.8}, "Zn 3d": {"electrons_per_atom": 10.0, "centre_eV": -4.26, "lower_mark_eV": -5.8, "upper_mark_eV": -2.6}, "C 2p": {"electrons_per_atom": 2.6, "centre_eV": -4.83, "lower_mark_eV": -9.0, "upper_mark_eV": -1.3}, "O 2p": {"electrons_per_atom": 4.8, "centre_eV": -3.06, "lower_mark_eV": -7.0, "upper_mark_eV": -0.4}}, "shares_within_0.3_eV_of_the_valence_band_top_percent": {"O 2p": 67, "C 2p": 24, "N 2p": 3, "Zn 3d": 2, "H 1s": 2, "the rest": 2}, "shares_within_0.3_eV_of_the_conduction_band_bottom_percent": {"C 2p": 71, "N 2p": 12, "O 2p": 9, "H 1s": 4, "the rest": 5}, "shares_of_the_highest_filled_state_percent": {"O 2p": 59, "C 2p": 30, "N 2p": 5, "Zn 3d": 3, "H 1s": 2, "the rest": 2}, "shares_of_the_lowest_empty_state_percent": {"C 2p": 68, "N 2p": 21, "O 2p": 3, "H 1s": 3, "the rest": 4}}, "ground_state": {"method": "r²SCAN+rVV10", "program": "our DFT code", "energy_above_hull_meV_per_atom": 161, "magnetic_order": "none"}, "run_times": {"this_property": ["Our DFT code, r²SCAN+rVV10 single point with density of states (44 atoms, 4×4×4 k-mesh, 576-point k-mesh for the density of states): 65 s on 16 vCPUs (AMD EPYC)."]}}